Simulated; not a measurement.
{"formula": "Sr3Ir4Ge4", "space_group": "Immm", "property": "Mössbauer parameters", "of": {"nucleus": "193Ir"}, "method": {"name": "r²SCAN", "program": "dft", "known_error": "These runs use's own PAW data, which differ from the ground state's."}, "notes": ["Spin–orbit coupling is left out, which can move the gradients at and beside Ir. In our tests it moved some heavy elements' by next to nothing, and Bi's in Bi₂Se₃ by over half.", "Where the asymmetry is near 1, the signs and Vzz's axis say little."], "structure": {"cell": {"a": 4.147, "b": 4.39, "c": 25.332}, "sites": [["Sr", "2a", 0, 0, 0], ["Sr", "4j", 0.5, 0, 0.146], ["Ir", "4i", 0, 0, 0.2492], ["Ir", "4j", 0.5, 0, 0.3994], ["Ge", "4i", 0, 0, 0.4487], ["Ge", "4j", 0.5, 0, 0.3011]], "relaxed_in": "r²SCAN", "starting_structure": "a calculated one from the Alexandria database"}, "values": {"sites": {"Ir1": {"isomer_shift_mm_per_s": -0.46, "quadrupole_splitting_mm_per_s": 2.38, "Vzz_1e21_V_per_m2": 15.4, "asymmetry": 0.01, "Vzz_axis": "along c"}, "Ir2": {"isomer_shift_mm_per_s": 0.92, "quadrupole_splitting_mm_per_s": -4.35, "Vzz_1e21_V_per_m2": -25.3, "asymmetry": 0.85, "Vzz_axis": "along c (towards a neighbouring Ge)"}}, "mean_isomer_shift_mm_per_s": 0.23}, "ground_state": {"method": "r²SCAN", "program": "dft", "energy_above_hull_meV_per_atom": 51, "magnetic_order": "none"}, "notes_on_the_results": {"notes": ["The parameters are for atoms at rest. Velocities are for the γ ray of 73 keV. The splitting has the sign of eQVzz, for the ground level's tabulated quadrupole moment Q of +751 mb (Stone, IAEA, INDC(NDS)-0833, 2021). A site's number counts its element's sites in the structure's order.", "By Löwdin's projections in the DFT code, Ir1's d orbitals hold 8.11 electrons, and dxy + dx²−y² − (dxz + dyz)/2 − dz² is −0.26, with z along the axis of Vzz; Ir2's d orbitals hold 8.20 electrons, and dxy + dx²−y² − (dxz + dyz)/2 − dz² is +0.13, with z along the axis of Vzz. These counts move charge from anions to cations, so they compare only between sites with like neighbours, and to about 0.03 electron. A positive imbalance makes Vzz more positive, but uneven p orbitals, which aren't counted, often outweigh it.", "The isomer shift is against Ir metal, from the density at the nucleus by a straight line that is fitted to the measured shifts of 7 sites. So few sites make the known error itself unsure, and five of them are complex ions, which we calculated in salts of our own choice.", "The remaining notes are on the crystal's structure and ground state.", "The crystal lies 51 meV per atom above another structure of this formula, one built by analogy with a form of Sr₃Ir₄Sn₄, in space group I-43m."]}, "run_times": {"this_property": ["r²SCAN single point with electric field gradients (11 atoms, 880 k-points): 2.3 min on 4 vCPUs (Intel Xeon).", "r²SCAN single point with electric field gradients on a coarser k-mesh as a check (11 atoms, 400 k-points): 34 s on 4 vCPUs (Intel Xeon).", "r²SCAN single point (11 atoms, 400 k-points): 40 s on 4 vCPUs (AMD EPYC).", "Together these used 14 vCPU-minutes."]}}